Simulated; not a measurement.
{"formula": "Zn2CoF6", "space_group": "R3", "property": "effective masses", "method": {"name": "r²SCAN+U without spin–orbit coupling or phonons, as the bare bands' conductivity masses, averaged over each edge's carriers at 300 K", "program": "The DFT code and BoltzTraP2 26.3.1"}, "notes": ["A carrier's mass is the harmonic mean over directions.", "The distance to the next band is the least at one k-point, among the states within 0.1 eV of the edge.", "The masses are averaged over magnetic domains.", "The moments are held in their order, which a real crystal may have lost at 300 K. Another order, even of nearly the same energy, can halve or double a heavy mass.", "Values are capped at 50 mₑ. A heavier mass is only rough, and the interpolation's noise can make it far too light.", "These masses can depend strongly on the U, and with the same U two codes differed by a quarter in one of our tests. Real carriers in such a crystal may hop as small polarons, which are left out.", "The remaining notes are on the crystal's structure and ground state.", "In our tests on five chlorides and bromides, the gap in r²SCAN with a U was up to 1.5 eV too narrow. We have tested no fluoride, whose gap may be several eV too narrow.", "r²SCAN+U can choose the wrong magnetic order, or give one to a crystal that really has none."], "caution": "Some of these results are doubtful; see the notes after them.", "values": {"electron_mass_mₑ": 0.51, "electron_masses_by_direction_mₑ": {"in the ab plane": 0.5, "along c": 0.52}, "electron_density_of_states_mass_mₑ": 0.5, "effective_density_of_conduction_states_at_300_K_per_cm3": 9e+18, "distance_to_the_next_conduction_band_of_its_spin_eV": 0.51, "hole_mass_mₑ": "over 50", "hole_masses_by_direction_mₑ": {"in the ab plane": "over 50", "along c": "over 50"}, "hole_density_of_states_mass_mₑ": 28, "effective_density_of_valence_states_at_300_K_per_cm3": 3.8e+21, "distance_to_the_next_valence_band_of_its_spin_eV": 0.01}, "structure": {"cell": {"a": 5.242, "c": 14.018}, "sites": [["Zn", "3a", 0, 0, 0], ["Zn", "3a", 0, 0, 0.2005], ["Co", "3a", 0, 0, 0.5038], ["F", "9b", 0.0005, 0.3474, 0.258], ["F", "9b", 0.0256, 0.6291, 0.7664]], "relaxed_in": "r²SCAN+U (U = 2.3 eV on Co)", "starting_structure": "a calculated one from the Alexandria database"}, "ground_state": {"method": "r²SCAN+U", "program": "dft", "energy_above_hull_meV_per_atom": 72, "magnetic_order": "antiferromagnetic", "kind_of_order_is_decided_in_this_method": false}, "notes_on_the_results": {"notes": ["Holes: 57 mₑ in the ab plane and 170 along c, with a harmonic mean of 73. Their density-of-states mass, with all bands and valleys, is 28.3 mₑ. At the edge's own wavevector, the next band of its spin lies 0.06 eV lower. Among the states within 0.1 eV of the edge, that vertical distance falls to about 0.01 eV.", "The magnetic cell is twice as large as the crystal's primitive cell. That folds the bands, so the next band can be the same one, brought from another wavevector.", "The remaining notes are on the crystal's structure and ground state.", "The magnetic order is undecided, since the lowest states are too close to rank with confidence.", "The gap depends on the order: in r²SCAN+U and on the same k-points, another state, with a net moment of 3.0 μB per formula unit, has a gap that is 0.08 eV narrower."], "on_the_method": {"known_error": "We have no test on magnets or on bands as narrow as its holes', whose masses depend strongly on the functional and the U, and whose real carriers often hop as small polarons."}}, "run_times": {"this_property": ["r²SCAN+U single point with band energies, 5 runs (18 atoms, 216 k-points, spin-polarised): from 55 s (bands at 108 k-points) to 93 s (bands at 320 k-points) on 16 vCPUs (AMD EPYC), summing to 6.0 min.", "BoltzTraP2, band interpolation and Boltzmann transport (18 atoms, 6 bands, 431 irreducible k-points): 10 s on 4 vCPUs (AMD EPYC).", "Together these used 97 vCPU-minutes."]}}